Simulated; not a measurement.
{"formula": "HfGeS3", "space_group": "Pnma", "property": "electronic permittivity and Born charges", "method": {"name": "HSE06 perturbation theory, with the ions held, on the structure from r²SCAN+rVV10", "program": "dft", "known_error": "In our tests of HSE06 on 19 crystals without moments, the electronic permittivity was typically 2% from the measured one, and at worst 35% too low."}, "notes": ["The indices and the reflectance, at normal incidence, hold well below the gap and above the vibrations, and the polarisability is by Clausius and Mossotti's relation. A single permittivity is a mean over directions, and the single index and the reflectance follow from the mean electronic permittivity. The principal indices are listed lowest first, and the birefringence is their spread.", "Tensors have x along a and y in the plane of a and b, and a Born tensor is that of the atom at its site's listed position, with a row for each direction of the field. An element's sites are numbered in the structure's order.", "The structure's stability wasn't tested in HSE06.", "The values leave out spin–orbit coupling.", "The remaining notes are on the crystal's structure and ground state.", "The gap in r²SCAN+rVV10 is typically 20 to 30% too narrow, by our tests."], "caution": "Some of these results are doubtful; see the notes after them.", "values": {"electronic_permittivity": 6.79, "refractive_index": 2.61, "principal_refractive_indices": [2.411, 2.568, 2.825], "birefringence": 0.414, "reflectance_below_the_gap": 0.198, "electronic_polarisability_Å3_per_formula_unit": 18.1, "electronic_permittivity_tensor": [[6.59, 0, 0], [0, 7.98, 0], [0, 0, 5.81]], "born_charges_e": [{"site": "Hf", "mean": 4.55, "tensor": [[4.75, 0, 1.14], [0, 6.33, 0], [1.3, 0, 2.57]]}, {"site": "Ge", "mean": 2.15, "tensor": [[1.48, 0, -0.11], [0, 2.8, 0], [-0.25, 0, 2.17]]}, {"site": "S1", "mean": -2.54, "tensor": [[-2.51, 0, -0.3], [0, -3.16, 0], [-0.61, 0, -1.96]]}, {"site": "S2", "mean": -2.25, "tensor": [[-2.09, 0, -0.25], [0, -3.27, 0], [0.48, 0, -1.4]]}, {"site": "S3", "mean": -1.9, "tensor": [[-1.62, 0, -0.69], [0, -2.7, 0], [-0.23, 0, -1.38]]}]}, "structure": {"cell": {"a": 9.286, "b": 3.609, "c": 13.719}, "sites": [["Hf", "4c", 0.1568, 0.25, 0.05], ["Ge", "4c", 0.0659, 0.25, 0.659], ["S", "4c", 0.0151, 0.25, 0.8905], ["S", "4c", 0.171, 0.25, 0.4938], ["S", "4c", 0.2779, 0.25, 0.2139]], "relaxed_in": "r²SCAN+rVV10", "starting_structure": "a calculated one from the Alexandria database"}, "ground_state": {"method": "r²SCAN+rVV10", "program": "dft", "energy_above_hull_meV_per_atom": 5, "magnetic_order": "none"}, "notes_on_the_results": {"notes": ["Those differ slightly, which adds to the error of any difference between the runs, and can by itself fail a check.", "The field's k-mesh was a little too coarse. So HSE06's response is corrected by two thirds of the change that r²SCAN shows from that mesh to a converged one, since HSE06's electronic permittivity changed by about that share in our tests. Uncorrected, the mean electronic permittivity is 6.67.", "Where the gap without exact exchange is narrow or closed, as it is here, HSE06's electronic permittivity can be far off."]}, "run_times": {"this_property": ["HSE06 single point (20 atoms, 20 k-points): 54 s on 16 vCPUs (Intel Xeon).", "HSE06 DFPT permittivity and Born charges with their ground state (20 atoms, 20 k-points): 31 min on 32 vCPUs (Intel Xeon).", "r²SCAN DFPT permittivity and Born charges with their ground state (20 atoms, 20 k-points): 3.5 min on 16 vCPUs (Intel Xeon).", "r²SCAN DFPT permittivity and Born charges with their ground state (20 atoms, 60 k-points, further k-points of its own for the field's response): 2.4 min on 16 vCPUs (AMD EPYC).", "Together these used 18 vCPU-hours."]}}